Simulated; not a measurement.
{"title": "an adsorbed WF₂ taking F from the terrace, and leaving as WF₃, on W(110) with 1 F on the cell's terrace", "sort": "a metal adatom's uptake of a ligand, and its desorption", "process": "chemical etching, by neutral molecules or atoms in a vacuum, with no ions, light or solvent", "equation": "*WF₂ + *F → WF₃(g)", "notation": "A star marks an atom or group that is bound to the metal, and (g) one molecule in the gas. The adatom is written with every ligand that touches it, whether or not that also touches the terrace.", "surface": "W(110), with one W adatom as *WF₂, and 1 further F on the terrace in each cell (0.9 per nm²). A learned potential relaxed 240 arrangements, and DFT 3 of the lowest that have just those ligands on the adatom, a further F near it and a whole terrace. The lowest that kept those ligands and the terrace in DFT is used, and another form may be lower.", "series": [{"series": "A metal's adatom takes a ligand from the terrace and desorbs (the element that it takes: F; the atoms of that element that it already has: 2; its other ligands, which are O atoms: 0; the atoms of that element on the cell's terrace: 1)", "what_changes": "the metal and its face", "here": "W on W(110)"}, {"series": "A metal's adatom takes a ligand from the terrace and desorbs (the metal and its face: W on W(110); the atoms of that element that it already has: 2; its other ligands, which are O atoms: 0; the atoms of that element on the cell's terrace: 1)", "what_changes": "the element that it takes", "here": "F"}, {"series": "A metal's adatom takes a ligand from the terrace and desorbs (the metal and its face: W on W(110); the element that it takes: F; its other ligands, which are O atoms: 0; the atoms of that element on the cell's terrace: 1)", "what_changes": "the atoms of that element that it already has", "here": 2}, {"series": "A metal's adatom takes a ligand from the terrace and desorbs (the metal and its face: W on W(110); the element that it takes: F; the atoms of that element that it already has: 2; the atoms of that element on the cell's terrace: 1)", "what_changes": "its other ligands, which are O atoms", "here": 0}, {"series": "A metal's adatom takes a ligand from the terrace and desorbs (the metal and its face: W on W(110); the element that it takes: F; the atoms of that element that it already has: 2; its other ligands, which are O atoms: 0)", "what_changes": "the atoms of that element on the cell's terrace", "here": 1}], "method": {"slab": "The slab was cut from the bulk crystal, with 4 atomic layers. The lowest 2 are held at the bulk's places. For this record DFT relaxed all but the 32 held atoms of the slab's 68 (W₆₅F₃), in a periodic cell of 10.95 by 10.95 Å at 109° (1.13 nm²) that is 22.5 Å high.", "dft": "Plane-wave PAW DFT in our DFT code, with a cutoff of 570 eV (around which the plane waves fade out), a 3×3 mesh of k-points centred on Γ, Gaussian smearing of 0.2 eV and a dipole correction. Each gas is one molecule in a box, at the same cutoff. Structures were converged on r²SCAN+rVV10's own forces, to 0.03 eV/Å unless a doubt says otherwise, by our optimiser, in which a learned potential only chooses the next point. Each energy is then a single point with a search for lower electronic states, magnetic ones included. The values in rev-vdW-DF2 and RPBE are such single points on r²SCAN+rVV10's structures, and not those methods' own minima or saddles. RPBE has no dispersion term, so can put a state that dispersion binds, as it does a large adsorbed molecule, far too high. VASP 6.6.1 repeated r²SCAN+rVV10's single points, with its own PAW datasets and a cutoff of 600 eV.", "search": "Paths were searched with the potential PET-MAD (PET-MAD-S 1.6, learned from r²SCAN without spin), with D3(BJ) added. From 2 choices of reacting atoms it relaxed 101 poses with the bonds half made, tried to climb from 12 of them to saddles, and drove the bonds from 10 other starts, and found 13 paths, repeats included. The choices were of these sorts: with F pulled along the terrace; with F pulled off the terrace. 4 of the lowest paths were then tried in DFT. The record gives the lowest, preferring those without side reactions. Each saddle has a negative curvature in DFT, and was followed down on both sides. A lower path, or another reaction altogether, may exist. Beside those counts, a second search from 32 new starts, with another learned potential, offered DFT one further path. The path leaves out a move of over 1 Å on the terrace. So a learned potential tried 270 hops, turns and uptakes, in search of a whole route, with any minima that the terrace's symmetry or an exchange of like atoms relates taken as one. DFT sized 1 route, by a few steps of relaxation at new minima, and across the proposed modes of new saddles.", "zero_point_terms": "They are harmonic, from the vibrations of 8 atoms at and around the reacting bonds, with all the others held.", "warnings": "The optimiser's points go through the program's interface for dynamics, which can warn of a trajectory's energy whenever the search jumps to an unrelated structure. A real change of electronic state at a given structure shows against its single point, and is then listed as a doubt."}, "known_errors": ["This sort of step hasn't been checked against measurements. In a related check of 14 measured bonds of H, O, Cl and I atoms to metals, r²SCAN+rVV10 overbound by a mean 12% (28% in the four with a halogen), where RPBE erred by 5%.", "In 25 such steps whose site and path were searched again, from other seeds and harder, the barrier moved by a mean 0.09 eV (16%). It fell by 0.1 to 0.2 eV in four, and rose by 0.1 to 0.5 eV in six. ", "Energies are electronic ones, extrapolated to no smearing, with no zero-point, thermal or entropy terms and no spin–orbit coupling. They hold for this slab and coverage, and the slab's size wasn't varied for this case.", "The adatom stands for one that a step edge, an ion or earlier etching has supplied, and the cost of making it isn't included. Real metals often etch through a thicker reacted layer, or as dimers and trimers, which weren't calculated."], "doubts": ["The leaving molecule has an open shell, for which semilocal DFT without spin–orbit coupling is less sure. That bears only on the energies to the gas."], "reacting_bonds": {"mechanism_searched": "The adatom binds one more F, which may also stay bound to the terrace. The path ends at the adsorbed WF₃, if that has a minimum, and the desorption is then given only as an energy.", "bonds_to_form": ["W65–F68"], "bonds_free_to_break_or_stay": ["W54–F68", "W50–F68"]}, "outcome": "One saddle was found on the path. The step's largest rise is from the surface before the step to the products apart. The barrier counts from before a move of 2.4 Å to the path's start, whose own saddle wasn't located. At the path's end the new ligand is on 1 terrace atom.", "values": [{"quantity": "barrier", "definition": "The energy of the saddle less that of the surface before the step. The path itself starts 0.23 eV above the latter, and no saddle between those two was converged.", "eV": {"r²SCAN+rVV10": 0.79, "rev-vdW-DF2": 0.72, "RPBE": 0.46, "r²SCAN+rVV10 in VASP": 0.78}, "agreement": "The slab's 2 methods with dispersion span 0.07 eV, or 9% of r²SCAN+rVV10's value.", "zero_point_term_to_add_eV": {"r²SCAN+rVV10": 0.0}}, {"quantity": "reverse barrier", "definition": "The energy of the saddle less that of the path's end.", "eV": {"r²SCAN+rVV10": 0.73, "rev-vdW-DF2": 0.67, "RPBE": 0.6, "r²SCAN+rVV10 in VASP": 0.73}, "agreement": "The slab's 2 methods with dispersion span 0.06 eV, or 8% of r²SCAN+rVV10's value.", "zero_point_term_to_add_eV": {"r²SCAN+rVV10": -0.02}}, {"quantity": "largest rise", "definition": "Each method's own largest rise from one state to a later one, between the reactants and the products, among the states that it calculated. In r²SCAN+rVV10 it's from the surface before the step to the products apart.", "eV": {"r²SCAN+rVV10": 5.65, "rev-vdW-DF2": 5.46, "RPBE": 4.17, "r²SCAN+rVV10 in VASP": 5.67}, "agreement": "The slab's 2 methods with dispersion span 0.19 eV, or 3% of r²SCAN+rVV10's value.", "zero_point_term_to_add_eV": {"r²SCAN+rVV10": -0.03}}, {"quantity": "reaction energy", "definition": "The energy of the products apart less that of the surface before the step. It's negative where the step releases energy. The surface after was relaxed from this path's end, and may not be in its lowest form.", "eV": {"r²SCAN+rVV10": 5.65, "rev-vdW-DF2": 5.46, "RPBE": 4.03, "r²SCAN+rVV10 in VASP": 5.67}, "agreement": "The slab's 2 methods with dispersion agree on the sign, and span 0.19 eV, or 3% of r²SCAN+rVV10's value. RPBE, without dispersion, has the same sign as r²SCAN+rVV10.", "zero_point_term_to_add_eV": {"r²SCAN+rVV10": -0.03}}, {"quantity": "reaction energy before anything leaves", "definition": "The energy of the path's end less that of the surface before the step. The path's end may not be the adsorbed product's lowest form.", "eV": {"r²SCAN+rVV10": 0.06, "rev-vdW-DF2": 0.05, "RPBE": -0.14, "r²SCAN+rVV10 in VASP": 0.05}, "agreement": "The slab's 2 methods with dispersion agree on the sign, and span 0.01 eV. RPBE, without dispersion, has the opposite sign to r²SCAN+rVV10.", "zero_point_term_to_add_eV": {"r²SCAN+rVV10": 0.02}}, {"quantity": "desorption energy of what leaves", "definition": "The energy of the products apart less that of the path's end. It includes the surface's relaxation afterwards, and no barrier to it was searched for. The path's end may not be the adsorbed product's lowest form.", "eV": {"r²SCAN+rVV10": 5.59, "rev-vdW-DF2": 5.41, "RPBE": 4.17, "r²SCAN+rVV10 in VASP": 5.62}, "agreement": "The slab's 2 methods with dispersion agree on the sign, and span 0.18 eV, or 3% of r²SCAN+rVV10's value. RPBE, without dispersion, has the same sign as r²SCAN+rVV10.", "zero_point_term_to_add_eV": {"r²SCAN+rVV10": -0.05}}], "rate_constants": {"about": "log₁₀ of rates in s⁻¹ over one saddle at one site, by harmonic transition-state theory. Each takes its method's energies, and r²SCAN+rVV10's quantum vibrations of the atoms that the zero-point terms cover, with those under 50 cm⁻¹ raised to that. The spread is that of the methods with dispersion. It isn't the whole error, since tunnelling, other paths, anharmonic motion and the other atoms' entropy are left out. None is given where a barrier is too low for the theory, or from a molecule that the method binds by under 3kT. They haven't been checked against measurements, and aren't rates of growth or etching.", "tables": [{"of": "From the surface before the step over the saddle. The products lie above this saddle, so the whole step can be far slower.", "rates": [{"celsius": 25, "log10_per_second": {"r²SCAN+rVV10": -0.3, "rev-vdW-DF2": 0.8, "RPBE": 5.2}, "spread_in_decades": 1.1}, {"celsius": 250, "log10_per_second": {"r²SCAN+rVV10": 5.4, "rev-vdW-DF2": 6.1, "RPBE": 8.6}, "spread_in_decades": 0.7}, {"celsius": 600, "log10_per_second": {"r²SCAN+rVV10": 8.5, "rev-vdW-DF2": 8.9, "RPBE": 10.4}, "spread_in_decades": 0.4}]}, {"of": "Backwards from the path's end over the saddle.", "rates": [{"celsius": 25, "log10_per_second": {"r²SCAN+rVV10": 1.1, "rev-vdW-DF2": 2.0, "RPBE": 3.3}, "spread_in_decades": 0.9}, {"celsius": 250, "log10_per_second": {"r²SCAN+rVV10": 6.4, "rev-vdW-DF2": 6.9, "RPBE": 7.6}, "spread_in_decades": 0.5}, {"celsius": 600, "log10_per_second": {"r²SCAN+rVV10": 9.2, "rev-vdW-DF2": 9.5, "RPBE": 9.9}, "spread_in_decades": 0.3}]}]}, "notes": ["A separate search found no form of the adsorbed product that lies more than 0.05 eV below the path's end in r²SCAN+rVV10."], "states": {"about": "All of these are r²SCAN+rVV10's, unless a key names another method. An atom's number is its place in the cell, and a bonded neighbour is any atom within about 1.3 times the sum of the covalent radii, which at a saddle can be a mere contact. Energies count from the surface before the step, with any arriving gas far away. An imaginary wavenumber is from DFT's curvature along a direction that the optimiser's model gave, so its size is a lower limit. Atoms' moments are Hirshfeld's. Where a molecule has no bound empty level, its LUMO is a state of its box. A d band's centre is taken from 10 eV below the Fermi level to 5 eV above. The dipole is the whole cell's, and is positive where its positive end is on top.", "in_order": [{"state": "the surface before the step", "is": "a minimum", "energy_eV": 0.0, "lengths_Å": {"W65–F68": 4.07, "W54–F68": 2.11, "W50–F68": 2.13}, "bonded_neighbours_Å": {"W50": "F68 2.13, 10 W at 2.69 to 3.20", "W54": "F68 2.11, 10 W at 2.70 to 3.25", "W65": "F67 1.95, F66 1.95, W53 2.50, W52 2.52, W49 2.89, W56 2.90", "F68": "W54 2.11, W50 2.13"}, "bader_charges_e": {"W50": 0.24, "W54": 0.23, "W65": 0.72, "F68": -0.73}, "work_function_eV": 4.69, "d_band_centres_from_the_fermi_level_eV": {"W50": -0.25, "W54": -0.26, "W65": -0.33}, "dipole_e_Å": 0.24}, {"state": "the path's start", "is": "a minimum", "energy_eV": 0.23, "lengths_Å": {"W65–F68": 3.89, "W54–F68": 3.82, "W50–F68": 2.28}, "other_bonds_since_the_reactants": "W49–F68 and W61–F68 formed, and W49–F66 parted"}, {"state": "the saddle", "is": "a saddle", "energy_eV": 0.79, "lengths_Å": {"W65–F68": 2.91, "W54–F68": 3.81, "W50–F68": 3.13}, "angles_deg": {"W54–F68–W65": 83, "W50–F68–W65": 124}, "imaginary_wavenumber_per_cm": 131, "bonded_neighbours_Å": {"W50": "10 W at 2.66 to 3.18", "W54": "10 W at 2.66 to 3.19", "W65": "F66 1.87, F67 1.93, W53 2.56, W52 2.56, W56 2.87, W49 3.05", "F68": "W49 1.93"}, "bader_charges_e": {"W50": -0.02, "W54": -0.06, "W65": 1.02, "F68": -0.69}, "work_function_eV": 5.27, "dipole_e_Å": -0.12, "other_bonds_since_the_reactants": "W49–F68 formed, and W49–F66 parted"}, {"state": "the path's end", "is": "a minimum", "energy_eV": 0.06, "lengths_Å": {"W65–F68": 2.01, "W54–F68": 3.91, "W50–F68": 3.7}, "bonded_neighbours_Å": {"W50": "10 W at 2.67 to 3.17", "W54": "10 W at 2.67 to 3.18", "W65": "F66 1.90, F68 2.01, F67 2.01, W52 2.58, W53 2.58, W49 2.88, W56 2.88", "F68": "W65 2.01, W49 2.13"}, "bader_charges_e": {"W50": -0.05, "W54": -0.06, "W65": 1.24, "F68": -0.7}, "work_function_eV": 5.59, "dipole_e_Å": -0.32, "other_bonds_since_the_reactants": "W49–F68 formed, and W49–F66 parted"}, {"state": "the surface after the step", "is": "a minimum", "bonded_neighbours_Å": {"W50": "10 W at 2.68 to 3.16", "W54": "10 W at 2.68 to 3.16"}, "bader_charges_e": {"W50": -0.06, "W54": -0.06}, "work_function_eV": 4.99, "dipole_e_Å": 0.06}, {"state": "the leaving gas", "is": "a molecule of WF₃", "lengths_Å": {"W65–F68": 1.86}, "bonded_neighbours_Å": {"W65": "F67 1.86, F66 1.86, F68 1.86", "F68": "W65 1.86"}, "bader_charges_e": {"W65": 1.96, "F68": -0.65}, "moments_muB": {"molecule": 3.0, "W65": 2.7}, "homo_lumo_gap_eV": {"r²SCAN+rVV10": 2.17}}]}, "structures": {"about": "Positions in Å of the reacting groups and the atoms that hold them, with the vacuum along +z. The minima and saddles are r²SCAN+rVV10's. The slab is periodic in its plane, so two bonded atoms may be printed a cell apart.", "the path's start": "W49 3.70 5.13 12.68; W50 2.73 7.76 12.68; W52 4.54 2.58 12.68; W53 6.38 5.18 12.68; W54 5.48 7.77 12.63; W56 7.32 2.56 12.73; W61 0.89 5.17 12.67; W65 5.56 3.81 14.66; F66 4.32 4.69 15.74; F67 7.13 2.70 14.97; F68 2.42 6.04 14.14", "the saddle": "W49 3.66 5.15 12.81; W50 2.73 7.76 12.62; W52 4.54 2.57 12.69; W53 6.39 5.19 12.69; W54 5.47 7.77 12.63; W56 7.32 2.56 12.72; W61 0.89 5.17 12.62; W65 5.62 3.77 14.68; F66 4.90 4.30 16.33; F67 7.18 2.66 14.95; F68 3.24 5.45 14.67", "the path's end": "W49 3.67 5.15 12.78; W50 2.74 7.74 12.64; W52 4.53 2.53 12.64; W53 6.42 5.21 12.64; W54 5.47 7.77 12.64; W56 7.28 2.59 12.78; W61 0.92 5.16 12.64; W65 5.48 3.87 14.62; F66 5.47 3.87 16.52; F67 7.10 2.72 14.90; F68 3.85 5.02 14.90"}, "run_times": ["search for an adatom's site with the learned potential PET-MAD and D3(BJ), 2 runs (68 atoms): 561 to 1,877 s each on 16 vCPUs (AMD EPYC).", "r²SCAN+rVV10 relaxation in our DFT code, with the learned potential PET-MAD choosing the steps, 8 runs (64 to 68 atoms): 195 to 630 s each on 16 vCPUs (AMD EPYC, Intel Xeon).", "r²SCAN+rVV10 single point in our DFT code, with a search for lower electronic states, 11 runs (64 to 68 atoms): 478 to 1,009 s each on 16 vCPUs (AMD EPYC, Intel Xeon).", "r²SCAN+rVV10 relaxations of a molecule in our DFT code, from several shapes and spins (4 atoms): 1,194 s on 8 vCPUs (AMD EPYC).", "search for the step's paths with the learned potential PET-MAD and D3(BJ) (68 atoms): 2,688 s on 16 vCPUs (AMD EPYC).", "starts for a second search with the learned potential PET-MAD and D3(BJ) (68 atoms): 264 s on 8 vCPUs (AMD EPYC).", "searches for saddles and their ends with a learned potential, and not DFT, 6 runs (68 atoms): 50 to 94 s each on one shared H100.", "single points on a second search's paths with the learned potential PET-MAD and D3(BJ) (68 atoms): 33 s on 4 vCPUs (AMD EPYC).", "r²SCAN+rVV10 search for saddles and their ends in our DFT code, with the learned potential PET-MAD choosing the steps (68 atoms): 2,969 s on 16 vCPUs (AMD EPYC).", "r²SCAN+rVV10 relaxation of a molecule in our DFT code, with the learned potential PET-MAD choosing the steps, 3 runs (4 atoms): 166 to 265 s each on 8 vCPUs (AMD EPYC, Intel Xeon).", "r²SCAN+rVV10 single point of a molecule in our DFT code, with a search for lower electronic states, 2 runs (4 atoms): 57 to 63 s each on 8 vCPUs (Intel Xeon).", "rev-vdW-DF2 single point of a molecule in our DFT code, with a search for lower electronic states (4 atoms): 60 s on 8 vCPUs (AMD EPYC).", "RPBE single point of a molecule in our DFT code, with a search for lower electronic states (4 atoms): 20 s on 8 vCPUs (Intel Xeon).", "rev-vdW-DF2 single point in our DFT code, with a search for lower electronic states, 2 runs (68 atoms): 250 to 548 s each on 16 vCPUs (AMD EPYC, Intel Xeon).", "RPBE single point in our DFT code, with a search for lower electronic states, 2 runs (68 atoms): 252 to 515 s each on 16 vCPUs (AMD EPYC).", "rev-vdW-DF2 single points on 3 structures in our DFT code, with a search for lower electronic states (68 atoms): 737 s on 16 vCPUs (AMD EPYC).", "RPBE single points on 3 structures in our DFT code, with a search for lower electronic states (68 atoms): 1,024 s on 16 vCPUs (AMD EPYC).", "r²SCAN+rVV10 force constants by finite differences in our DFT code, 4 runs (64 to 68 atoms): 926 to 2,950 s each on 16 vCPUs (AMD EPYC, Intel Xeon).", "r²SCAN+rVV10 force constants by finite differences in our DFT code (4 atoms): 197 s on 8 vCPUs (AMD EPYC).", "relaxations with a learned potential, and not DFT (68 atoms): 1 s on one shared H100.", "r²SCAN+rVV10 rough relaxation of a proposed saddle across its mode in our DFT code, with the learned potential PET-MAD choosing the steps, 2 runs (68 atoms): 71 to 118 s each on 16 vCPUs (Intel Xeon).", "r²SCAN+rVV10 rough relaxation of a proposed minimum in our DFT code, with the learned potential PET-MAD choosing the steps (68 atoms): 169 s on 16 vCPUs (AMD EPYC 9755)."]}